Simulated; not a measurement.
{"formula": "Ag2SnSe2", "space_group": "R-3m", "property": "Bader charges", "method": {"name": "r²SCAN, with Bader's analysis of the density", "program": "our DFT code", "known_error": "In our tests on over 100 crystals, our DFT code's and VASP's mean charges of an element differed by 0.01 e in the median, and by about 0.3 e at most, in perchlorates, where our DFT code's match a calculation with all the electrons."}, "notes": ["A Bader charge is not an oxidation state: in a salt it's usually smaller, and in an alloy it also counts how the atoms share the space.", "Our own script averages the atoms' charges, and gives any maximum of the density on a bond between two like atoms of a non-metal or metalloid to those atoms.", "Electrons between the atoms, as in an electride, count as an atom's unless the density has a maximum there.", "The values leave out spin–orbit coupling.", "The remaining notes are on the crystal's structure and ground state.", "r²SCAN puts Cu's and Ag's filled d levels too high, so such a compound's gap is typically 0.6 to 1.1 eV too narrow, and can close."], "structure": {"cell": {"a": 4.238, "c": 22.061}, "sites": [["Ag", "6c", 0, 0, 0.2009], ["Sn", "3a", 0, 0, 0], ["Se", "6c", 0, 0, 0.4119]], "relaxed_in": "r²SCAN", "starting_structure": "a calculated one from the Alexandria database"}, "values": {"mean_charges_e": {"Ag": 0.28, "Sn": 0.97, "Se": -0.76}, "mean_basin_volumes_Å3": {"Ag": 19.4, "Sn": 22.8, "Se": 26.4}}, "ground_state": {"method": "r²SCAN", "program": "our DFT code", "energy_above_hull_meV_per_atom": 89, "magnetic_order": "none"}, "run_times": {"this_property": ["Our DFT code, r²SCAN single point with Bader charges (5 atoms, 864 k-points): 16 s on 4 vCPUs (AMD EPYC)."]}}